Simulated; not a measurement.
{"formula": "TlBi2Cl7", "space_group": "P-1", "property": "surface energy and band edges", "of": {"face": "(1 0 0)", "termination": "Cl, with Tl at 0.08 Å and Cl at 1.66 Å beneath it as cut"}, "method": {"name": "r²SCAN+rVV10 on a slab, with HSE06 for the band edges that are marked so", "program": "dft", "known_error": "In our tests on ten faces, ionisation energies were on average 0.4 eV off in HSE06 and 0.8 in r²SCAN, and up to 1.1 and 1.7 too low (MgO), and seven faces' affinities 0.3 and 0.4 eV off on average, and up to 0.9 and 1.2; the surface energy is untested."}, "notes": ["The band edges are the crystal's own, and leave out the face's states in the gap.", "The cut isn't flat, but goes round some atoms.", "The cut breaks 11.1 Tl–Cl (3.24 to 3.63 Å) bonds per nm², besides 2.2 Bi–Cl (3.10 Å) and 2.2 Tl–Cl (3.88 Å) contacts, for the two new faces together.", "The slab is bare and stoichiometric. A learned potential (PET-OMat) chose its cut and starting positions, from which r²SCAN+rVV10 relaxed it, with its middle held. A reconstruction may have been missed.", "The remaining notes are on the crystal's structure and ground state.", "Without spin–orbit coupling, the gap in r²SCAN+rVV10 of a compound of Pb, Bi or Po can be far wider than the real one, as it is in PbTe and Bi₂Te₃.", "With spin–orbit coupling a gap in r²SCAN+rVV10 is usually too narrow, so it needn't be nearer the real one than the gap without."], "values": {"surface_energy_J_per_m2": 0.23, "ionisation_energy_eV": 7.05, "electron_affinity_eV": 3.48, "ionisation_energy_hse06_eV": 7.41, "electron_affinity_hse06_eV": 3.3, "gap_at_face_eV": 3.28, "empty_surface_states_below_conduction_bottom_eV": 0.29, "tensile_surface_stress_averaged_over_directions_N_per_m": 0.0, "outer_atoms_move_out_from_slab_middle_A": {"Cl": 0.07}}, "structure": {"cell": {"a": 6.844, "b": 8.696, "c": 10.667, "alpha": 75.38, "beta": 72.25, "gamma": 73.34}, "sites": [["Tl", "2i", 0.0748, 0.165, 0.128], ["Bi", "2i", 0.318, 0.6292, 0.1637], ["Bi", "2i", 0.4215, 0.2538, 0.53], ["Cl", "2i", 0.0874, 0.2463, 0.8026], ["Cl", "2i", 0.1738, 0.3479, 0.3612], ["Cl", "2i", 0.2556, 0.4893, 0.9865], ["Cl", "2i", 0.2775, 0.8497, 0.326], ["Cl", "2i", 0.3027, 0.9467, 0.6231], ["Cl", "2i", 0.3595, 0.8708, 0.969], ["Cl", "2i", 0.3527, 0.5462, 0.6485]], "relaxed_in": "r²SCAN+rVV10", "starting_structure": "a calculated one from the Materials Project", "slab": {"atoms": 60, "thickness_A": 19.0, "surface_cell": {"a": 8.7, "b": 10.67, "gamma": 75.4}}}, "ground_state": {"method": "r²SCAN+rVV10", "program": "dft", "energy_above_hull_meV_per_atom": 0, "magnetic_order": "none"}, "notes_on_the_results": {"notes": ["The values leave out spin–orbit coupling, which takes the crystal's gap from 3.58 to 2.81 eV, and can move both band edges.", "Another cut of this face gives 0.21 J/m²."]}, "run_times": {"this_property": ["The learned potential PET-OMat, first guess at the structure, which DFT may not use (20 atoms): 11 s on 4 vCPUs (Intel Xeon).", "The learned potential PET-OMat, screening and relaxations of candidate slabs, 3 runs (at most 128 atoms): from 79 s (1 face) to 5.6 min (13 faces) on 16 vCPUs (Intel Xeon), summing to 8.4 min.", "r²SCAN+rVV10 relaxation in a fixed cell, 9 runs (cell with vacuum): from 20 s (40 atoms, 6 k-points, 9 steps) to 1.9 min (60 atoms, 4 k-points, 10 steps) on 16 vCPUs, summing to 8.5 min.", "r²SCAN+rVV10 single point, 16 runs: from 4 s (20 atoms, 30 k-points) to 73 s (100 atoms, 6 k-points, cell with vacuum) on 16 vCPUs, summing to 5.6 min.", "r²SCAN+rVV10 single point with band energies, 5 runs: from 8 s (20 atoms, 18 k-points, bands at 1 k-point) to 2.4 min (100 atoms, 6 k-points, bands at 17 k-points, cell with vacuum) on 16 vCPUs, summing to 5.4 min.", "r²SCAN+rVV10 single point with band energies (20 atoms, 12 k-points, bands at 1 k-point): 9 s on 4 vCPUs (Intel Xeon).", "HSE06 single point with band energies (20 atoms, 12 k-points, bands at 2 k-points): 34 s on 16 vCPUs (Intel Xeon).", "HSE06 single point, 4 runs (cell with vacuum): from 36 s to 1.9 min (both of those: 40 atoms, 4 k-points) on 16 vCPUs, summing to 4.5 min.", "Together these used 8.8 vCPU-hours.", "These runs were for 5 cuts of its faces together."]}}